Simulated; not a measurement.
{"formula": "LiMo6S8", "space_group": "R-3", "property": "Bader charges", "method": {"name": "r²SCAN, with Bader's analysis of the density", "program": "our DFT code", "known_error": "In our tests on over 100 crystals, our DFT code's and VASP's mean charges of an element differed by 0.01 e in the median, and by about 0.3 e at most, in perchlorates, where our DFT code's match a calculation with all the electrons."}, "notes": ["A Bader charge is not an oxidation state: in a salt it's usually smaller, and in an alloy it also counts how the atoms share the space.", "Our own script averages the atoms' charges, and gives any maximum of the density on a bond between two like atoms of a non-metal or metalloid to those atoms.", "Electrons between the atoms, as in an electride, count as an atom's unless the density has a maximum there.", "The remaining notes are on the crystal's structure and ground state.", "A real form can lie above another if it is made at high pressure or temperature. DFT can also misrank two forms, as r²SCAN puts rutile above anatase, and hcp Co above bcc."], "structure": {"cell": {"a": 9.334, "c": 10.873}, "sites": [["Li", "3a", 0, 0, 0], ["Mo", "18f", 0.0139, 0.1723, 0.3928], ["S", "6c", 0, 0, 0.2213], ["S", "18f", 0.018, 0.3805, 0.2499]], "relaxed_in": "r²SCAN", "starting_structure": "a calculated one from the Materials Project"}, "values": {"mean_charges_e": {"Li": 0.92, "Mo": 1.06, "S": -0.91}, "mean_basin_volumes_Å3": {"Li": 4.4, "Mo": 13.1, "S": 23.8}}, "ground_state": {"method": "r²SCAN", "program": "our DFT code", "energy_above_hull_meV_per_atom": 28, "magnetic_order": "none"}, "notes_on_the_results": {"notes": ["The remaining notes are on the crystal's structure and ground state.", "Another structure of this formula, one from the Materials Project in space group P-1, lies 6 meV per atom below the crystal."]}, "run_times": {"this_property": ["Our DFT code, r²SCAN single point with Bader charges (15 atoms, 324 k-points): 11 s on 16 vCPUs (AMD EPYC)."]}}